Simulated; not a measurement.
{"formula": "In2O(PO4)", "space_group": "P-1", "property": "surface energy and band edges", "of": {"face": "(0 1 -1)", "termination": "O, with O at 1.09 Å beneath it as cut"}, "method": {"name": "r²SCAN on a slab, with HSE06 for the band edges that are marked so", "program": "dft", "known_error": "In our tests on ten faces, ionisation energies were on average 0.4 eV off in HSE06 and 0.8 in r²SCAN, and up to 1.1 and 1.7 too low (MgO), and seven faces' affinities 0.3 and 0.4 eV off on average, and up to 0.9 and 1.2; the surface energy is untested."}, "notes": ["The band edges given are the crystal's own.", "The surface stress is rough: in our test on one face of a metal, it went from 0.8 to 1.9 N/m with the mesh and the thickness.", "The cut isn't flat, but goes round some atoms.", "The cut breaks 10.5 In–O (2.15 to 2.35 Å) and 2.6 In–In (2.91 Å) bonds per nm², for the two new faces together.", "The slab is bare and stoichiometric. A learned potential (PET-OMat) chose its cut and starting positions, from which r²SCAN relaxed it, with its middle held. A reconstruction may have been missed.", "The remaining notes are on the crystal's structure and ground state.", "The gap in r²SCAN is typically 20 to 30% too narrow, by our tests."], "caution": "Some of these results are doubtful; see the notes after them.", "structure": {"cell": {"a": 5.259, "b": 6.368, "c": 6.832, "alpha": 107.64, "beta": 109.26, "gamma": 95.76}, "sites": [["In", "2i", 0.0693, 0.2878, 0.0127], ["In", "2i", 0.3332, 0.8689, 0.7297], ["P", "2i", 0.334, 0.3195, 0.6042], ["O", "2i", 0.1014, 0.3064, 0.3896], ["O", "2i", 0.2085, 0.1752, 0.7112], ["O", "2i", 0.2559, 0.9865, 0.0359], ["O", "2i", 0.4216, 0.7674, 0.4375], ["O", "2i", 0.4434, 0.5639, 0.7749]], "relaxed_in": "r²SCAN", "starting_structure": "a measured one from the Crystallography Open Database", "slab": {"atoms": 48, "thickness_A": 15.8, "surface_cell": {"a": 5.26, "b": 7.62, "gamma": 108.1}}}, "values": {"surface_energy_J_per_m2": 1.21, "ionisation_energy_eV": 6.89, "electron_affinity_eV": 4.15, "ionisation_energy_hse06_eV": 7.18, "electron_affinity_hse06_eV": 3.83, "work_function_eV": 6.0, "gap_at_face_eV": 0.0, "tensile_surface_stress_averaged_over_directions_N_per_m": 0.1, "outer_atoms_move_out_from_slab_middle_A": {"O": -0.57}}, "ground_state": {"method": "r²SCAN", "program": "dft", "energy_above_hull_meV_per_atom": 0, "magnetic_order": "none"}, "notes_on_the_results": {"notes": ["Relaxing moves O atoms by up to 1.0 Å, so the values are of a face that has rearranged, and may no longer end as it was cut.", "The face has states of its own at the Fermi level. Moments or a larger reconstruction could open a gap and lower the energy.", "HSE06 was run on a mesh that is coarse for a slab with no gap, so its band edges are less sure.", "Another cut of this face gives 1.12 J/m²."]}, "run_times": {"this_property": ["The learned potential PET-OMat, first guess at the structure, which DFT may not use (16 atoms): 11 s on 4 vCPUs (AMD EPYC).", "The learned potential PET-OMat, screening and relaxations of candidate slabs, 3 runs (at most 128 atoms): from 2.4 min (1 face) to 15 min (17 faces) on 16 vCPUs (AMD EPYC), summing to 21 min.", "r²SCAN relaxation in a fixed cell, 9 runs (cell with vacuum): from 18 s (32 atoms, 12 k-points, 7 steps) to 61 s (96 atoms, 6 k-points, 6 steps) on 16 vCPUs (AMD EPYC), summing to 4.6 min.", "r²SCAN single point, 12 runs: from 9 s (32 atoms, 12 k-points, cell with vacuum) to 75 s (32 atoms, 88 k-points, cell with vacuum) on 16 vCPUs (AMD EPYC), summing to 6.0 min.", "r²SCAN single point, 5 runs: from 10 s (16 atoms, 64 k-points) to 22 s (32 atoms, 6 k-points, cell with vacuum) on 4 vCPUs (AMD EPYC), summing to 75 s.", "r²SCAN single point with band energies, 3 runs (cell with vacuum): from 35 s (48 atoms, 12 k-points, bands at 29 k-points) to 68 s (96 atoms, 8 k-points, bands at 17 k-points) on 16 vCPUs (AMD EPYC), summing to 2.6 min.", "r²SCAN single point with band energies, 2 runs (16 atoms, bands at 1 k-point): 8 s (36 k-points) and 11 s (48 k-points) on 4 vCPUs (AMD EPYC).", "HSE06 single point with band energies (16 atoms, 48 k-points, bands at 2 k-points): 22 s on 16 vCPUs (AMD EPYC).", "HSE06 single point, 4 runs (cell with vacuum): from 4.8 min (32 atoms, 6 k-points) to 52 min (64 atoms, 4 k-points) on 16 vCPUs (AMD EPYC), summing to 72 min.", "Together these used 28 vCPU-hours.", "These runs were for 4 cuts of its faces together."]}}